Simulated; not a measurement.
{"title": "Co-reactant's ligand exchange, on α-cristobalite SiO₂(101) with 4.9 single silanols per nm²: first Zr(NMe₂)₄ binds at O–H and loses NMe₂ as HNMe₂; and in this step H₂ replaces the grafted group's NMe₂ with H, releasing HNMe₂", "sort": "co-reactant's ligand exchange", "process": "Steps of this sort occur in a co-reactant's half-cycle of atomic layer deposition. These molecules and this surface are one of many combinations that were calculated for comparison, and need not be a working process.", "equation": "O–Zr(NMe₂)₃* + H₂ → O–ZrH(NMe₂)₂* + HNMe₂", "notation": "A star marks what is bound to the surface. The atoms before a grafted atom count the surface's hydrogens that its ligands have taken, and it may be bonded to more. NMe₂ is dimethylamido.", "surface": "α-cristobalite SiO₂(101) with 4.9 single silanols per nm², carrying the product of O–H* + Zr(NMe₂)₄ → O–Zr(NMe₂)₃* + HNMe₂. Its Zr atom is bonded to one O and one OH of the face's own", "molecules": ["Zr(NMe₂)₄, tetrakis(dimethylamido)zirconium (TDMAZ)", "H₂, hydrogen", "HNMe₂, dimethylamine"], "series": [{"series": "on α-cristobalite SiO₂(101) with 4.9 single silanols per nm²: first M(NMe₂)₄ binds at O–H and loses NMe₂ as HNMe₂; and in this step H₂ replaces the grafted group's NMe₂ with H, releasing HNMe₂", "what_changes": "the central atom M", "here": "Zr"}, {"series": "on α-cristobalite SiO₂(101) with 4.9 single silanols per nm²: first ZrL₄ binds at O–H and loses L as HL; and in this step H₂ replaces the grafted group's L with H, releasing HL", "what_changes": "the ligand L", "here": "NMe₂"}, {"series": "on α-cristobalite SiO₂(101) with 4.9 single silanols per nm²: first a precursor of Zr binds at O–H and loses NMe₂ as HNMe₂; and in this step H₂ replaces the grafted group's NMe₂ with H, releasing HNMe₂", "what_changes": "the rest of the precursor", "here": "Zr(NMe₂)₄"}, {"series": "on α-cristobalite SiO₂(101) with 4.9 single silanols per nm²: first Zr(NMe₂)₄ binds at O–H and loses NMe₂ as HNMe₂; and in this step HY replaces the grafted group's NMe₂ with Y, releasing HNMe₂", "what_changes": "the molecule HY", "here": "H₂"}], "method": {"slab": "The slab was cut from the bulk crystal, with two sheets of tetrahedra. Its lowest layers are held at the bulk's places, and their cut bonds are capped with H. Its top was annealed with the learned potential PET-MAD-S 1.6, and r²SCAN+rVV10 then chose among several forms. The cell has r²SCAN+rVV10's own lattice constants. For this record DFT relaxed all but the 40 held atoms of the slab's 139 (ZrSi₃₂C₆H₃₃N₃O₆₄), in a periodic cell of 12.86 by 12.86 Å at 99° (1.63 nm²) that is 25 Å high. Any DFT that went into making the slab beforehand, as for its lattice constants, was done in our DFT code, another plane-wave PAW code.", "dft": "Plane-wave PAW DFT in VASP 6.6.1, with a cutoff of 500 eV, the Γ point alone, Gaussian smearing of 0.01 eV and a dipole correction. Each gas is one molecule in a box, at the same cutoff. The PAW datasets are VASP's C_GW_new, H_GW, N_GW_new, O_GW_new, Si and Zr_sv_GW, whose projectors are applied in real space on slabs. Structures were converged on r²SCAN+rVV10's own forces, to 0.03 eV/Å unless a doubt says otherwise, by our optimiser, in which a learned potential only chooses the next point. Each energy is then a single point from a fresh start, with its total moment held at a whole number. Where a closed shell on a slab had orbitals that polarise easily, or a narrow gap, a start with opposed moments was tried too, and a triplet if that won, if the gap was narrow or, in r²SCAN+rVV10, if one atom had filled and empty levels close together. A molecule with a small gap was tried at other total moments. Other methods began from r²SCAN+rVV10's moments, and on a slab kept an open shell's total. The lowest state is given, and that search can miss a lower one. The values in HSE06-D3(BJ), rev-vdW-DF2 and RPBE are such single points on r²SCAN+rVV10's structures, and not those methods' own minima or saddles. RPBE has no dispersion term, so can put a state that dispersion binds, as it does a large adsorbed molecule, far too high. Short launches in RPBE start each run, seed its spins, and print the charges of r²SCAN+rVV10's orbitals, which they then hold still. Their energies and forces, of which VASP can warn, aren't used.", "search": "Paths were searched with the potential PET-MAD (PET-MAD-S 1.6, learned from r²SCAN without spin), with D3(BJ) added. From 3 choices of reacting atoms it relaxed 198 poses with the bonds half made, tried to climb from 10 of them to saddles, and drove the bonds from 20 other starts, and found 30 paths, repeats included. A second learned potential made 125 further searches for saddles and relaxed 200 poses of the adsorbed gas. 7 of the lowest paths were then tried in DFT. The record gives one that runs downhill from the gas if there is one, and otherwise the lowest, preferring those without side reactions. Each saddle has a negative curvature in DFT, and was followed down on both sides. A lower path, or another reaction altogether, may exist. Any barrier between the gas and the path's start wasn't searched for in DFT.", "zero_point_terms": "They are harmonic, from the vibrations of 17 atoms at and around the reacting bonds, with all the others held. Each is for r²SCAN+rVV10's own states, and needn't suit a method whose value is between others. DFT's are from central differences of 0.03 Å, which soften the turning of an X–H, so that a free H₂'s or HF's reads up to about 200i cm⁻¹. "}, "known_errors": ["This sort of step missed our check against measurements. Against 4 measured apparent activation energies, of silanes with silica's OH and of water with Al–CH₃, with zero-point terms added, r²SCAN+rVV10 was off by 0.27 eV on average (31% of their mean size), and too low in 2. On the same structures the error was 0.26 eV (30%) in HSE06-D3(BJ), 0.28 eV (33%) in rev-vdW-DF2, 0.48 eV (56%) in RPBE. Of 5 differences over 0.3 eV between those cases, r²SCAN+rVV10 had the right sign in 3, and was off by 0.45 eV (55%) on average. One reference was measured in supercritical CO₂, and one is our slope through two measured rates. No barrier of a metal precursor, or on a nitride, was checked. As a rough test of energies, one molecule's ligand exchanges in r²SCAN+rVV10 released this share of a whole cycle's measured heat, which includes the film's condensation: 72% for Al₂O₃. These checks, and any counts of repeated searches, are from calculations in our DFT code, another code. On our DFT code's structures for 81 cases, VASP's barriers and energies differed from that code's by a mean 0.016 eV in r²SCAN+rVV10 (1.4% of their mean size), by 0.009 eV or less in HSE06-D3(BJ) and RPBE (under 1%), and by 0.031 eV in rev-vdW-DF2 (3%). In the 38 quickest of 64 cases that were repeated whole, r²SCAN+rVV10's values differed by a median 0.013 eV (1%). But three of those searches ended with another path or site, and had values up to fourfold, or 1.5 eV, apart.", "In 97 random steps of this kind, searched with one potential, a second search with twice the tries found a path more than 0.1 eV lower, or one with no barrier, in 16, where barriers averaged 0.9 eV. Three slower ones hadn't ended, and neither search can find a mechanism that wasn't among its routes.", "In our DFT code, a finer k-mesh moved barriers and reaction energies by under 0.01 eV on average (under 1%), and by 0.17 eV at most.", "Energies are electronic ones, extrapolated to no smearing, with no zero-point, thermal or entropy terms and no spin–orbit coupling. They hold for this slab and coverage, and the slab's size wasn't varied for this case."], "doubts": ["Some of these results are doubtful; see the notes after them."], "reacting_bonds": {"site_and_mechanism": "at the grafted Zr, with the molecule's hydrogen going straight to the NMe₂", "bonds_to_form": ["H141–N132", "Zr112–H140"], "bonds_to_break": ["H140–H141"], "bonds_free_to_break_or_stay": ["Zr112–N132"]}, "outcome": "One saddle was found on the path. The path's largest rise is from the adsorbed complex to the products apart.", "values": [{"quantity": "barrier", "definition": "The energy of the saddle less that of the adsorbed complex. The path itself starts 0.05 eV above the latter, and no barrier between those two was calculated.", "eV": {"r²SCAN+rVV10": 0.84, "HSE06-D3(BJ)": 0.91, "rev-vdW-DF2": 0.94, "RPBE": 1.11}, "agreement": "The slab's 3 methods with dispersion span 0.10 eV, or 12% of r²SCAN+rVV10's value.", "zero_point_term_to_add_eV": {"r²SCAN+rVV10": 0.08}}, {"quantity": "saddle's energy from the gas", "definition": "The energy of the saddle less that of the reactants apart. It's negative where the saddle lies below the gas's level.", "eV": {"r²SCAN+rVV10": 0.75, "HSE06-D3(BJ)": 0.8, "rev-vdW-DF2": 0.83, "RPBE": 1.15}, "agreement": "The slab's 3 methods with dispersion agree on the sign, and span 0.08 eV, or 11% of r²SCAN+rVV10's value. RPBE, without dispersion, has the same sign as r²SCAN+rVV10.", "zero_point_term_to_add_eV": {"r²SCAN+rVV10": 0.12}}, {"quantity": "reverse barrier", "definition": "The energy of the saddle less that of the path's end.", "eV": {"r²SCAN+rVV10": 0.41, "HSE06-D3(BJ)": 0.6, "rev-vdW-DF2": 0.49, "RPBE": 0.94}, "agreement": "The slab's 3 methods with dispersion span 0.19 eV, or 46% of r²SCAN+rVV10's value.", "zero_point_term_to_add_eV": {"r²SCAN+rVV10": -0.12}}, {"quantity": "largest rise", "definition": "Each method's own largest rise from one state to a later one, between the reactants and the products, among the states that it calculated. In r²SCAN+rVV10 it's from the adsorbed complex to the products apart.", "eV": {"r²SCAN+rVV10": 1.36, "HSE06-D3(BJ)": 1.23, "rev-vdW-DF2": 1.37, "RPBE": 1.15}, "agreement": "The slab's 3 methods with dispersion span 0.14 eV, or 10% of r²SCAN+rVV10's value.", "zero_point_term_to_add_eV": {"r²SCAN+rVV10": 0.14}}, {"quantity": "adsorption energy", "definition": "The energy of the adsorbed complex less that of the reactants apart. It's negative where the gas binds, before it reacts. Only places near the reacting sites were searched.", "eV": {"r²SCAN+rVV10": -0.1, "HSE06-D3(BJ)": -0.11, "rev-vdW-DF2": -0.11, "RPBE": 0.04}, "agreement": "The slab's 3 methods with dispersion agree on the sign, and span 0.01 eV. RPBE, without dispersion, has the opposite sign to r²SCAN+rVV10.", "zero_point_term_to_add_eV": {"r²SCAN+rVV10": 0.04}}, {"quantity": "reaction energy", "definition": "The energy of the products apart less that of the reactants apart. It's negative where the step releases energy. The surface after was relaxed from this path's end, and may not be in its lowest form.", "eV": {"r²SCAN+rVV10": 1.27, "HSE06-D3(BJ)": 1.12, "rev-vdW-DF2": 1.27, "RPBE": 0.5}, "agreement": "The slab's 3 methods with dispersion agree on the sign, and span 0.15 eV, or 12% of r²SCAN+rVV10's value. RPBE, without dispersion, has the same sign as r²SCAN+rVV10.", "zero_point_term_to_add_eV": {"r²SCAN+rVV10": 0.18}}, {"quantity": "reaction energy to the lowest product found", "definition": "The same equation's energy, to the lowest product of a separate search over sites and conformers, which a learned potential proposed and DFT relaxed. No path to that product was calculated. This case's series take this value. Its route or site, before it relaxed: at the grafted Zr, with the molecule's hydrogen going straight to the NMe₂. In it Zr112 is bonded to H140, O98, N123, N114 and O104; H140 is bonded to Zr112.", "eV": {"r²SCAN+rVV10": 1.0, "HSE06-D3(BJ)": 0.89, "rev-vdW-DF2": 1.01, "RPBE": 0.33}, "agreement": "The slab's 3 methods with dispersion agree on the sign, and span 0.12 eV, or 12% of r²SCAN+rVV10's value. RPBE, without dispersion, has the same sign as r²SCAN+rVV10."}, {"quantity": "reaction energy before anything leaves", "definition": "The energy of the path's end less that of the reactants apart.", "eV": {"r²SCAN+rVV10": 0.34, "HSE06-D3(BJ)": 0.2, "rev-vdW-DF2": 0.33, "RPBE": 0.2}, "agreement": "The slab's 3 methods with dispersion agree on the sign, and span 0.14 eV, or 41% of r²SCAN+rVV10's value. RPBE, without dispersion, has the same sign as r²SCAN+rVV10.", "zero_point_term_to_add_eV": {"r²SCAN+rVV10": 0.24}}, {"quantity": "desorption energy of what leaves", "definition": "The energy of the products apart less that of the path's end. It includes the surface's relaxation afterwards, and no barrier to it was searched for.", "eV": {"r²SCAN+rVV10": 0.93, "HSE06-D3(BJ)": 0.92, "rev-vdW-DF2": 0.93, "RPBE": 0.3}, "agreement": "The slab's 3 methods with dispersion agree on the sign, and span 0.01 eV, or 1% of r²SCAN+rVV10's value. RPBE, without dispersion, has the same sign as r²SCAN+rVV10.", "zero_point_term_to_add_eV": {"r²SCAN+rVV10": -0.06}}], "rate_constants": {"about": "log₁₀ of rates in s⁻¹ over one saddle at one site, by harmonic transition-state theory. Each takes its method's energies, and r²SCAN+rVV10's quantum vibrations of the atoms that the zero-point terms cover, with those under 50 cm⁻¹ raised to that. The spread is that of the methods with dispersion. It isn't the whole error, since tunnelling, other paths, anharmonic motion and the other atoms' entropy are left out. None is given where a barrier is too low for the theory, or from a molecule that the method binds by under 3kT. They haven't been checked against measurements, and aren't rates of growth or etching.", "tables": [{"of": "From the gas over the saddle. It's for a free site and an ideal gas at 1 Torr, and holds while adsorbed molecules mostly desorb again. None is given where they would mostly fill the site. The products lie above this saddle, so the whole step can be far slower.", "rates": [{"celsius": 100, "log10_per_second": {"r²SCAN+rVV10": -7.0, "HSE06-D3(BJ)": -7.6, "rev-vdW-DF2": -8.1, "RPBE": -12.3}, "spread_in_decades": 1.1}, {"celsius": 200, "log10_per_second": {"r²SCAN+rVV10": -4.7, "HSE06-D3(BJ)": -5.2, "rev-vdW-DF2": -5.5, "RPBE": -8.9}, "spread_in_decades": 0.8}, {"celsius": 300, "log10_per_second": {"r²SCAN+rVV10": -3.2, "HSE06-D3(BJ)": -3.6, "rev-vdW-DF2": -3.9, "RPBE": -6.7}, "spread_in_decades": 0.7}, {"celsius": 400, "log10_per_second": {"r²SCAN+rVV10": -2.1, "HSE06-D3(BJ)": -2.5, "rev-vdW-DF2": -2.7, "RPBE": -5.1}, "spread_in_decades": 0.6}]}, {"of": "Backwards from the path's end over the saddle. The molecule can desorb instead, so this doesn't rank gases by how readily they react.", "rates": [{"celsius": 100, "log10_per_second": {"r²SCAN+rVV10": 8.6, "HSE06-D3(BJ)": 6.0, "rev-vdW-DF2": 7.4, "RPBE": 1.3}, "spread_in_decades": 2.6}, {"celsius": 200, "log10_per_second": {"r²SCAN+rVV10": 9.4, "HSE06-D3(BJ)": 7.4, "rev-vdW-DF2": 8.5, "RPBE": 3.7}, "spread_in_decades": 2.0}, {"celsius": 300, "log10_per_second": {"r²SCAN+rVV10": 10.0, "HSE06-D3(BJ)": 8.4, "rev-vdW-DF2": 9.3, "RPBE": 5.3}, "spread_in_decades": 1.6}, {"celsius": 400, "log10_per_second": {"r²SCAN+rVV10": 10.4, "HSE06-D3(BJ)": 9.0, "rev-vdW-DF2": 9.8, "RPBE": 6.4}, "spread_in_decades": 1.4}]}]}, "notes": ["HSE06-D3(BJ)'s exact exchange is on VASP's coarser grid (PRECFOCK = Fast). "], "states": {"about": "All of these are r²SCAN+rVV10's, unless a key names another method. An atom's number is its place in the cell, and a bonded neighbour is any atom within about 1.3 times the sum of the covalent radii, which at a saddle can be a mere contact. Energies count from the surface before the step, with any arriving gas far away. An imaginary wavenumber is from DFT's curvature along a direction that the optimiser's model gave, so its size is roughly a lower limit. Stiff vibrations are the harmonic ones above 1300 cm⁻¹, of the atoms around the reacting bonds alone. A slab's gap and edges are those of the whole thin slab at its k-points, surface states and underside included, so they aren't the material's own. Where a molecule has no bound empty level, its LUMO is a state of its box. The dipole is the whole cell's, and is positive where its positive end is on top. Bader's charges are from VASP's smooth valence density, in basins that critic2 found, and in tests lay up to 0.23 e from those of our DFT code (about 6% of Si's, and 10% of H's). ", "in_order": [{"state": "the surface before the step", "is": "a minimum", "lengths_Å": {"Zr112–N132": 2.15}, "bonded_neighbours_Å": {"Zr112": "O98 2.01, O104 2.57, N123 2.04, N114 2.05, N132 2.15", "N132": "C133 1.46, C131 1.47, Zr112 2.15"}, "bader_charges_e": {"Zr112": 2.45, "N132": -1.3}, "gap_eV": {"r²SCAN+rVV10": 3.79, "HSE06-D3(BJ)": 4.57}, "band_edges_from_the_vacuum_eV": {"r²SCAN+rVV10": {"highest_filled": -4.99, "lowest_empty": -1.2}, "HSE06-D3(BJ)": {"highest_filled": -5.61, "lowest_empty": -1.03}}, "dipole_e_Å": 0.33}, {"state": "the arriving gas", "is": "a molecule of H₂", "lengths_Å": {"H140–H141": 0.74}, "stiff_vibrations_per_cm": [4388], "bonded_neighbours_Å": {"H140": "H141 0.74", "H141": "H140 0.74"}, "bader_charges_e": {"H140": 0.0, "H141": 0.0}, "homo_lumo_gap_eV": {"r²SCAN+rVV10": 10.86, "HSE06-D3(BJ)": 11.46}}, {"state": "the adsorbed complex", "is": "a minimum off the path, the lowest that was found with the gas whole, which may lie at another site", "energy_eV": -0.1, "lengths_Å": {"H140–H141": 0.75, "H141–Zr112": 3.56, "H141–N123": 2.79}, "bonded_neighbours_Å": {"Zr112": "O98 2.01, O104 2.58, N123 2.04, N114 2.04, N132 2.15", "N123": "C122 1.45, C124 1.45, Zr112 2.04", "H140": "H141 0.75", "H141": "H140 0.75"}, "bader_charges_e": {"Zr112": 2.45, "N123": -1.28, "H140": 0.01, "H141": -0.01, "sum over the atoms from the gas": 0.0}, "gap_eV": {"r²SCAN+rVV10": 3.88, "HSE06-D3(BJ)": 4.66}, "dipole_e_Å": 0.35}, {"state": "the path's start", "is": "a minimum", "energy_eV": -0.05, "lengths_Å": {"H141–N132": 3.63, "Zr112–H140": 3.34, "H140–H141": 0.75, "Zr112–N132": 2.15}}, {"state": "the saddle", "is": "a saddle", "energy_eV": 0.75, "lengths_Å": {"H141–N132": 1.24, "Zr112–H140": 2.06, "H140–H141": 1.11, "Zr112–N132": 2.42}, "angles_deg": {"H140–H141–N132": 164, "Zr112–N132–H141": 59, "H141–H140–Zr112": 75, "N132–Zr112–H140": 62}, "imaginary_wavenumber_per_cm": 671, "bonded_neighbours_Å": {"Zr112": "N123 2.04, N114 2.04, N132 2.42, O98 2.04, O104 2.58, H140 2.06, H141 2.07", "N132": "H141 1.24, C133 1.47, C131 1.47, Zr112 2.42", "H140": "Zr112 2.06", "H141": "N132 1.24, Zr112 2.07"}, "bader_charges_e": {"Zr112": 2.42, "N132": -1.22, "H140": -0.46, "H141": 0.31}, "gap_eV": {"r²SCAN+rVV10": 3.73, "HSE06-D3(BJ)": 4.5}, "dipole_e_Å": 0.18}, {"state": "the path's end", "is": "a minimum", "energy_eV": 0.34, "lengths_Å": {"H141–N132": 1.02, "Zr112–H140": 1.97, "H140–H141": 1.89, "Zr112–N132": 4.22}, "bonded_neighbours_Å": {"Zr112": "H140 1.97, O98 1.99, O104 2.60, N114 2.00, N123 2.03, C115 2.80", "N132": "H141 1.02, C131 1.46, C133 1.47", "H140": "Zr112 1.97", "H141": "N132 1.02"}, "bader_charges_e": {"Zr112": 2.35, "N132": -1.19, "H140": -0.59, "H141": 0.45}, "gap_eV": {"r²SCAN+rVV10": 4.06, "HSE06-D3(BJ)": 4.78}, "dipole_e_Å": 0.57}, {"state": "the surface after the step", "is": "a minimum", "lengths_Å": {"Zr112–H140": 1.96}, "stiff_vibrations_per_cm": [1391, 3105], "bonded_neighbours_Å": {"Zr112": "H140 1.96, O98 1.99, O104 2.64, N114 2.00, N123 2.03, C115 2.82", "H140": "Zr112 1.96"}, "bader_charges_e": {"Zr112": 2.34, "H140": -0.59}, "gap_eV": {"r²SCAN+rVV10": 3.99, "HSE06-D3(BJ)": 4.76}, "band_edges_from_the_vacuum_eV": {"r²SCAN+rVV10": {"highest_filled": -5.19, "lowest_empty": -1.2}, "HSE06-D3(BJ)": {"highest_filled": -5.8, "lowest_empty": -1.04}}, "dipole_e_Å": 0.27}, {"state": "the leaving gas", "is": "a molecule of C₂H₇N", "lengths_Å": {"H141–N132": 1.01}, "bonded_neighbours_Å": {"N132": "H141 1.01, C131 1.45, C133 1.45", "H141": "N132 1.01"}, "bader_charges_e": {"N132": -1.14, "H141": 0.39}, "homo_lumo_gap_eV": {"r²SCAN+rVV10": 5.13, "HSE06-D3(BJ)": 5.61}}]}, "structures": {"about": "Positions in Å of the reacting groups and the atoms that hold them, with the vacuum along +z. The slab is periodic in its plane, so two bonded atoms may be printed a cell apart. The minima and saddles are r²SCAN+rVV10's.", "the path's start": "O98 1.50 11.30 13.78; O104 4.62 11.66 14.20; Zr112 2.38 11.64 15.55; N114 3.49 10.14 16.38; C115 4.78 10.08 17.02; N123 0.70 11.43 16.69; C131 2.14 14.37 17.09; N132 2.73 13.73 15.91; C133 3.91 14.50 15.51; H134 1.29 13.81 17.46; H135 2.88 14.45 17.91; H136 1.81 15.39 16.85; H137 4.31 14.16 14.56; H138 3.64 15.56 15.38; H139 4.71 14.45 16.26; H140 3.26 11.70 18.77; H141 3.23 12.30 19.22", "the saddle": "O98 1.54 11.32 13.80; O104 4.62 11.61 14.19; Zr112 2.47 11.48 15.61; N114 3.21 9.65 16.12; C115 4.29 9.13 16.93; N123 0.80 11.46 16.77; C131 2.15 14.54 17.07; N132 2.84 13.84 15.97; C133 3.94 14.68 15.47; H134 1.39 13.88 17.50; H135 2.85 14.82 17.86; H136 1.66 15.44 16.69; H137 4.52 14.16 14.72; H138 3.55 15.60 15.02; H139 4.62 14.97 16.29; H140 3.92 12.03 16.96; H141 3.49 12.99 16.59", "the path's end": "O98 1.50 11.23 13.85; O104 4.75 11.63 14.21; Zr112 2.58 11.06 15.52; N114 3.10 9.20 16.03; C115 4.26 9.30 16.89; N123 1.13 11.34 16.91; C131 2.25 16.07 17.13; N132 2.83 15.24 16.08; C133 4.09 15.78 15.56; H134 1.34 15.60 17.50; H135 2.94 16.23 17.97; H136 1.99 17.04 16.71; H137 4.47 15.14 14.76; H138 3.92 16.77 15.15; H139 4.86 15.86 16.35; H140 3.69 12.55 16.17; H141 3.02 14.29 16.43"}, "notes_on_the_results": {"doubts": ["The prepared surface is metastable. In r²SCAN+rVV10 the step before also gave a product 0.74 eV lower, in which a further proton or ligand had moved."]}, "run_times": ["search for the lowest product with the learned potential PET-MAD and D3(BJ), 2 runs (141 to 149 atoms): 265 to 1,055 s each on 16 vCPUs (AMD EPYC, Intel Xeon).", "first guesses at the step's saddles with the learned potential PET-MAD and D3(BJ), 2 runs (141 to 149 atoms): 567 to 908 s each on 16 vCPUs (AMD EPYC).", "relaxations with a learned potential, and not DFT, 3 runs (131 to 141 atoms): 19 to 80 s each on one shared H100.", "checks of the proposed structures with the learned potential PET-MAD and D3(BJ), 3 runs (141 to 149 atoms): 84 to 343 s each on 8 vCPUs (AMD EPYC).", "r²SCAN+rVV10 relaxation in VASP, with the learned potential PET-MAD choosing the steps (112 atoms): 765 s on 16 vCPUs (AMD EPYC).", "r²SCAN+rVV10 single point in VASP, after a rough start in RPBE, 18 runs (112 to 141 atoms): 283 to 1,158 s each on 32 vCPUs (AMD EPYC, Intel Xeon).", "r²SCAN+rVV10 relaxation of a molecule in VASP, with the learned potential PET-MAD choosing the steps, 6 runs (2 to 37 atoms): 76 to 2,832 s each on 8 vCPUs (AMD EPYC, Intel Xeon).", "r²SCAN+rVV10 single point of a molecule in VASP, after a rough start in RPBE, 4 runs (2 to 37 atoms): 79 to 301 s each on 8 vCPUs (AMD EPYC, Intel Xeon).", "r²SCAN+rVV10 relaxation in VASP, with the learned potential PET-MAD choosing the steps, 14 runs (131 to 141 atoms): 403 to 1,753 s each on 32 vCPUs (AMD EPYC, Intel Xeon).", "search for the step's paths with the learned potential PET-MAD and D3(BJ) (141 atoms): 2,594 s on 16 vCPUs (AMD EPYC).", "searches for saddles and their ends with a learned potential, and not DFT, 3 runs (141 atoms): 3 to 71 s each on one shared H100.", "turning groups about their bonds, with no energies: 3 s on 4 vCPUs (AMD EPYC).", "r²SCAN+rVV10 search for saddles and their ends in VASP, with the learned potential PET-MAD choosing the steps (141 atoms): 7,663 s on 32 vCPUs (AMD EPYC).", "rev-vdW-DF2 single point in VASP, after a rough start in RPBE, 6 runs (131 to 141 atoms): 535 to 884 s each on 16 vCPUs (AMD EPYC).", "RPBE single point in VASP, after a rough start in RPBE, 6 runs (131 to 141 atoms): 431 to 607 s each on 16 vCPUs (AMD EPYC, Intel Xeon).", "HSE06-D3(BJ) single point in VASP, after a rough start in RPBE, 6 runs (131 to 141 atoms): 1,682 to 2,071 s each on 32 vCPUs (AMD EPYC, Intel Xeon).", "rev-vdW-DF2 single point of a molecule in VASP, after a rough start in RPBE, 2 runs (2 to 10 atoms): 25 to 62 s each on 8 vCPUs (AMD EPYC).", "RPBE single point of a molecule in VASP, after a rough start in RPBE, 2 runs (2 to 10 atoms): 20 to 27 s each on 8 vCPUs (AMD EPYC).", "HSE06-D3(BJ) single point of a molecule in VASP, after a rough start in RPBE, 2 runs (2 to 10 atoms): 20 to 42 s each on 8 vCPUs (AMD EPYC).", "r²SCAN+rVV10 force constants by finite differences in VASP, 5 runs (131 to 141 atoms): 5,357 to 9,730 s each on 32 vCPUs (AMD EPYC, Intel Xeon).", "r²SCAN+rVV10 force constants by finite differences in VASP, 2 runs (2 to 10 atoms): 261 to 3,068 s each on 8 vCPUs (AMD EPYC)."]}